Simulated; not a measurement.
{"material": "amorphous Al₇₄B₁₂Ti₉Ca₅ oxide", "family": "silicate glasses and oxynitrides", "design": {"base": "Al", "second": "B", "second_percent": 12, "third": "Ca", "third_percent": 5, "fourth": "Ti", "fourth_percent": 9, "nitrogen": 0}, "nominal_atomic_percent": {"Al": 29.37, "B": 4.76, "Ca": 1.98, "O": 60.32, "Ti": 3.57}, "method": "One cell of this glass, which learned potentials quenched from the melt and DFT then relaxed. One cell's values scatter about the glass's. Springs kept the hot anions from pairing. So fast a quench leaves more disorder than a real glass has, and the composition may really crystallise or unmix. VASP then calculated the cells in r²SCAN+rVV10 at one k-point, without spin. A cell counts as relaxed if no force is over 0.15 eV/Å. A learned potential proposes how the ions follow a strain or a field, and directions in which it slides are pinned. That can leave one cell's modulus a fifth too high. The moduli are Voigt's averages, an upper bound. Neighbours are counted within 1.32 times the cation's usual distance to its three nearest anions, and their means are over the cations. The mean bond length averages each kind of bond's median. The formation energy is from the elements' crystals and molecules, whose runs had their own cutoff and k-meshes, with no correction. The electrons' responses are plain r²SCAN's. The spectrum is of independent electrons on a finer mesh, with the empty bands raised by HSE06's shift. Tauc's line is fitted where α is 30,000 to 200,000 per cm, and no gap is given where it ends well below the cells' lowest transitions. The index is at 633 nm, from ε∞ in a finite field, with that spectrum's dispersion.", "check_against_measurements": {"summary": "Against measurements on dense films and bulk glasses of oxides and oxynitrides, this method's mean error, and its root-mean-square error in a change, were: density 1% low and 5% (45 cases); Young's modulus 18% low and 21% (29 cases); index 1% high and 3% (34 cases); dielectric constant κ 3% low and 37% (76 cases); Tauc gap 13% low and 23% (31 cases, and 1 with no value). Over amorphous materials of all sorts, they were 1% high and 2% for 50 bond lengths, and 1% high and 13% for 53 coordination numbers. No formation energy or thermal conductivity was compared.", "properties": {"density": {"bar": "met", "least_change_taken_as_resolved": "12%"}, "Young's modulus": {"bar": "missed, with an error in a change of 21% (23% among films), against a bar of 11% and 64% for predicting no change", "least_change_taken_as_resolved": "26%"}, "refractive index": {"bar": "missed, with an error in a change of 4.1% among films, against a bar of 3.5% and 19% for predicting no change", "least_change_taken_as_resolved": "7%"}, "dielectric constant κ": {"bar": "missed, with an error in a change of 37% (45% among films), against a bar of 15% and 90% for predicting no change", "least_change_taken_as_resolved": "45%"}, "Tauc gap": {"bar": "missed, with an error in a change of 23%, against a bar of 9% and 39% for predicting no change", "least_change_taken_as_resolved": "26%"}, "mean bond length": {"bar": "missed, with an error in a change of 2.7% among films, against a bar of 2% and 22% for predicting no change", "least_change_taken_as_resolved": "4%"}, "mean coordination number": {"bar": "missed, with an error in a change of 13% (15% among films), against a bar of 10% and 69% for predicting no change", "least_change_taken_as_resolved": "17%"}}}, "atoms_in_the_cell": {"Al": 29, "B": 5, "Ca": 2, "O": 59, "Ti": 3}, "density_g_per_cm3": 3.0, "youngs_modulus_gpa": 136.966, "mean_coordination": 4.692, "mean_bond_length_angstrom": 1.845, "formation_energy_ev_per_atom": -3.134, "static_dielectric_constant": 8.227, "refractive_index": 1.696, "tauc_gap_ev": 4.402, "bulk_modulus_gpa": 90.155, "shear_modulus_gpa": 54.927, "electronic_dielectric_constant": 2.821, "hse06_gap_between_levels_at_gamma_ev": 4.478, "failures": [], "structure_from_the_learned_potential": {"cubic_cell_side_angstrom": 10.37, "positions_angstrom": {"Al": [[4.914, 2.128, 5.677], [4.737, 5.587, 8.549], [3.647, 2.083, 9.527], [5.524, 5.026, 5.43], [1.694, 3.958, 8.688], [6.622, 2.763, 8.536], [1.766, 2.159, 0.842], [4.422, 0.648, 2.625], [8.671, 9.613, 0.299], [1.212, 1.416, 3.741], [6.744, 1.731, 1.359], [3.198, 4.975, 1.107], [4.981, 6.162, 2.678], [5.656, 8.949, 1.268], [9.615, 8.234, 3.166], [9.62, 1.251, 9.053], [3.742, 7.271, 5.416], [0.706, 6.453, 4.598], [10.29, 5.174, 0.44], [0.198, 3.934, 5.475], [3.122, 9.525, 0.062], [8.143, 2.035, 6.399], [8.615, 6.494, 5.912], [9.397, 2.017, 1.616], [7.447, 6.248, 8.614], [8.462, 0.585, 3.769], [2.94, 4.938, 6.553], [2.643, 8.086, 2.455], [6.405, 4.682, 0.284]], "B": [[0.507, 8.022, 0.652], [4.962, 3.451, 2.976], [0.746, 4.136, 2.475], [5.313, 8.317, 8.914], [3.656, 9.193, 7.674]], "Ca": [[8.057, 4.26, 3.618], [9.68, 9.423, 6.774]], "O": [[1.377, 0.151, 5.296], [6.4, 2.399, 6.624], [5.87, 7.069, 8.852], [0.2, 1.172, 7.508], [10.061, 1.025, 3.002], [5.931, 0.225, 1.684], [5.203, 1.91, 9.001], [8.284, 2.14, 8.226], [9.299, 9.872, 9.063], [10.096, 5.577, 5.873], [9.703, 3.888, 1.752], [1.254, 2.559, 5.029], [7.231, 5.534, 5.422], [6.413, 4.666, 8.476], [7.86, 5.804, 10.299], [4.558, 6.108, 6.761], [0.514, 4.728, 3.763], [8.858, 6.634, 2.64], [3.253, 8.741, 6.437], [8.292, 9.369, 3.145], [5.982, 7.617, 2.341], [0.118, 6.881, 0.093], [3.482, 6.647, 1.825], [1.013, 7.642, 3.22], [8.374, 7.139, 7.506], [8.396, 0.534, 5.527], [2.985, 0.938, 0.373], [6.516, 5.281, 1.989], [5.727, 3.578, 4.112], [1.39, 5.025, 1.526], [2.278, 6.223, 5.471], [4.71, 5.176, 10.342], [1.418, 2.81, 2.449], [5.05, 9.033, 7.808], [2.821, 9.546, 8.654], [4.187, 3.788, 5.981], [6.907, 3.046, 0.156], [3.509, 1.129, 6.389], [2.71, 0.681, 3.224], [4.777, 8.716, 10.1], [4.868, 0.765, 4.408], [3.006, 5.13, 8.364], [9.604, 7.751, 4.977], [7.309, 8.521, 0.458], [1.435, 3.9, 6.866], [3.878, 9.356, 1.81], [3.365, 8.47, 4.101], [8.995, 3.186, 5.435], [9.934, 8.825, 1.29], [2.79, 3.447, 0.116], [2.333, 2.293, 8.422], [8.284, 0.947, 0.609], [0.202, 1.74, 0.192], [7.834, 2.048, 2.779], [4.118, 4.45, 2.587], [5.035, 2.349, 2.156], [4.838, 6.292, 4.39], [0.182, 4.296, 9.38], [1.818, 8.491, 0.746]], "Ti": [[3.158, 10.159, 4.983], [7.546, 6.926, 1.526], [1.7, 1.758, 6.687]]}}, "structure_relaxed_by_dft": {"cubic_cell_side_angstrom": 10.352, "positions_angstrom": {"Al": [[4.923, 2.158, 5.626], [4.722, 5.587, 8.544], [3.655, 2.064, 9.51], [5.502, 5.028, 5.447], [1.69, 3.943, 8.681], [6.617, 2.753, 8.529], [1.778, 2.139, 0.863], [4.4, 0.647, 2.574], [8.646, 9.596, 0.295], [1.2, 1.389, 3.751], [6.728, 1.727, 1.341], [3.181, 4.968, 1.097], [4.959, 6.145, 2.67], [5.624, 8.921, 1.254], [9.582, 8.223, 3.167], [9.619, 1.251, 9.04], [3.748, 7.273, 5.407], [0.698, 6.456, 4.596], [10.247, 5.147, 0.435], [0.199, 3.924, 5.464], [3.113, 9.499, 0.05], [8.127, 2.023, 6.39], [8.598, 6.493, 5.908], [9.381, 2.009, 1.621], [7.44, 6.222, 8.598], [8.422, 0.572, 3.767], [2.92, 4.952, 6.554], [2.623, 8.074, 2.447], [6.391, 4.676, 0.288]], "B": [[0.491, 7.999, 0.642], [4.938, 3.434, 2.974], [0.744, 4.127, 2.478], [5.343, 8.314, 8.9], [3.741, 9.246, 7.654]], "Ca": [[8.033, 4.254, 3.619], [9.647, 9.389, 6.795]], "O": [[1.394, 0.145, 5.277], [6.391, 2.407, 6.612], [5.874, 7.055, 8.812], [0.21, 1.174, 7.491], [10.026, 1.004, 3.011], [5.902, 0.223, 1.625], [5.216, 1.869, 8.999], [8.274, 2.125, 8.214], [9.308, 9.851, 9.056], [10.065, 5.566, 5.858], [9.668, 3.876, 1.752], [1.258, 2.556, 5.018], [7.211, 5.524, 5.431], [6.395, 4.651, 8.468], [7.845, 5.788, 10.291], [4.54, 6.112, 6.761], [0.523, 4.727, 3.761], [8.825, 6.612, 2.667], [3.362, 8.769, 6.415], [8.24, 9.339, 3.136], [5.956, 7.594, 2.328], [0.102, 6.852, 0.09], [3.457, 6.632, 1.829], [0.999, 7.634, 3.208], [8.372, 7.134, 7.506], [8.368, 0.519, 5.525], [2.989, 0.926, 0.379], [6.497, 5.27, 1.998], [5.688, 3.543, 4.129], [1.379, 5.006, 1.509], [2.265, 6.249, 5.483], [4.702, 5.179, 10.336], [1.398, 2.794, 2.456], [5.138, 9.095, 7.82], [2.873, 9.58, 8.618], [4.163, 3.797, 5.983], [6.902, 3.045, 0.153], [3.527, 1.142, 6.353], [2.701, 0.686, 3.206], [4.738, 8.645, 10.08], [4.866, 0.764, 4.363], [2.99, 5.13, 8.369], [9.584, 7.751, 4.976], [7.279, 8.501, 0.441], [1.428, 3.896, 6.858], [3.859, 9.331, 1.8], [3.348, 8.453, 4.084], [8.981, 3.164, 5.414], [9.891, 8.793, 1.295], [2.795, 3.424, 0.122], [2.359, 2.296, 8.39], [8.272, 0.946, 0.607], [0.217, 1.723, 0.2], [7.804, 2.036, 2.777], [4.099, 4.438, 2.581], [5.026, 2.345, 2.136], [4.828, 6.277, 4.384], [0.164, 4.265, 9.356], [1.801, 8.479, 0.724]], "Ti": [[3.191, 10.152, 4.954], [7.532, 6.925, 1.531], [1.716, 1.753, 6.67]]}}, "run_times": ["melt and quench on the learned potential PET-MAD-S 1.6 (with VASP's single points, to correct its pressure), 6 runs (98 to 101 atoms): 5,661 to 6,335 s each on 4 vCPUs (AMD EPYC).", "r²SCAN+rVV10 relaxation in VASP, 6 runs (98 to 101 atoms): 235 to 628 s each on 16 vCPUs (AMD EPYC, Intel Xeon).", "r²SCAN response to a field in VASP, 4 runs (98 to 101 atoms): 708 to 2,012 s each on 16 vCPUs (AMD EPYC, Intel Xeon).", "r²SCAN+rVV10 force constants in VASP, 4 runs (98 to 101 atoms): 429 to 602 s each on 16 vCPUs (AMD EPYC, Intel Xeon).", "r²SCAN+rVV10 elastic constants in VASP, 6 runs (98 to 101 atoms): 817 to 1,537 s each on 16 vCPUs (AMD EPYC, Intel Xeon).", "HSE06 levels in VASP, 4 runs (98 to 101 atoms): 142 to 183 s each on 16 vCPUs (AMD EPYC, Intel Xeon).", "r²SCAN optical spectrum in VASP, 4 runs (98 to 101 atoms): 524 to 759 s each on 16 vCPUs (AMD EPYC, Intel Xeon)."]}